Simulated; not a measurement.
{"formula": "Ca2HfZrO6", "space_group": "P2_1/c", "property": "point defect", "of": {"defect": "Al on Zr's site"}, "method": {"name": "HSE06 supercell at one k-point, with the atoms held where r²SCAN left them after a search in PBEsol, and corrected for its size", "program": "VASP 6.6.1, with our DFT code for the band gap and the permittivities, and pydefect 0.10.1 for the correction", "known_error": "Only two deep acceptors' levels were checked, which were 0.06 and 0.13 eV deeper than measured; it binds localised holes less deeply than our study in r²SCAN, by up to 2 eV in the widest gaps."}, "notes": ["Charges from +3 to −1 were calculated, in a supercell of 80 atoms whose images lie 11.1 Å apart. There, at one mean-value k-point, away from Γ, VASP relaxed 19 defect structures with PBEsol, and then, with r²SCAN, the best at each charge that the defect held. A relaxation stops, often at its first step in the second functional, once it is predicted to gain under 4 meV more in the first or 8 meV in the second, and that gain is counted. One that runs out of steps may have up to 50 meV left. The size correction (after Kumagai and Oba) uses a static permittivity of 27 to 45 by axis.", "This Al has no valence electron left to give once the defect's charge is −1, so at +1 the further holes are on the host's atoms. Only the nearest neighbours are listed, so longer bonds may be left out.", "The remaining notes are on the crystal's structure and ground state.", "The gap in r²SCAN is typically 20 to 30% too narrow, by our tests."], "caution": "Some of these results are doubtful; see the notes after them.", "values": {"host_band_gap_eV": 5.86, "stable_charges": null, "transition_levels": [{"charges": "+2/+1", "above_valence_band_eV": null, "below_conduction_band_eV": null}, {"charges": "+1/-1", "above_valence_band_eV": null, "below_conduction_band_eV": null}]}, "structure": {"cell": {"a": 5.567, "b": 5.753, "c": 9.737, "beta": 124.85}, "sites": [["Ca", "4e", 0.2367, 0.051, 0.7501], ["Hf", "2a", 0, 0, 0], ["Zr", "2d", 0.5, 0, 0.5], ["O", "4e", 0.1407, 0.2016, 0.4436], ["O", "4e", 0.2449, 0.6998, 0.444], ["O", "4e", 0.3549, 0.0401, 0.2489]], "relaxed_in": "r²SCAN", "starting_structure": "a calculated one from the Alexandria database"}, "ground_state": {"method": "r²SCAN", "program": "our DFT code", "energy_above_hull_meV_per_atom": 0, "magnetic_order": "none"}, "notes_on_the_results": {"notes": ["VASP then ran HSE06 on five of the defect's structures and on the perfect cell, with the atoms held. Those are the states that were stable in r²SCAN or might become so, and the hybrid hasn't tested any other charge. The valence-band top is the perfect cell's highest level, moved by r²SCAN's step from its k-point to the true top, and the gap of 5.9 eV is HSE06's by our DFT code. These values leave out spin–orbit coupling, which narrows the ground state's gap by 0.03 eV.", "The study in r²SCAN has these doubts. The closed shell at a charge of +1 came out unstable beside a stable open one, from whose structure it wasn't started. So a lower form or spin of it may have been missed, and its energy and levels aren't settled. By this method a hole also traps itself in the perfect crystal, by 0.66 eV, so no more than the rest of its depth binds it to the defect. The hybrid ran only on its structures, so a level beside a charge of +1 isn't settled here either.", "As the Fermi level rises through the gap, the defect's charge seems to go from +2 to +1, then −1. (+2/+1) isn't settled, and came out 0.82 eV above the valence-band top and 5.04 eV below the conduction-band bottom. (+1/−1) isn't settled, and came out 1.13 eV above the valence-band top and 4.73 eV below the conduction-band bottom. It takes more than one electron at once (negative U), and there the charge 0 lies 0.27 eV higher.", "Counting from the valence-band top, the study from r²SCAN's energies, in the same gap, has (+2/0) unsettled at 0.86 eV; (0/−1) at 1.25 eV. That study's energy at a charge of 0 isn't plain r²SCAN's, whose self-interaction tends to spread a carrier. The trapped hole's energy is taken from its orbital, as calculated in the same structure without that carrier. Not all of that study's levels are settled.", "At a charge of −1, it has 6 O at 1.99 Å, where Zr had 6 O at 2.10 Å. At a charge of +1, it has 6 O at 1.82 to 2.09 Å, where Zr had 6 O at 2.10 Å, and lies 0.3 Å off the site, and one O atom has moved 1.0 Å off its site, and two O have formed a bond of 1.54 Å. At a charge of +2, with one unpaired electron and 73% of the atoms' spin on two O, it has 5 O at 1.78 to 2.02 Å, where Zr had 6 O at 2.10 Å (of which 1 O is now 2.44 Å away), and lies 0.5 Å off the site, and one O atom has moved 1.4 Å off its site, and two O have formed a bond of 1.44 Å.", "At a charge of +2, HSE06 leaves a force of 1.3 eV/Å, net of any in the perfect cell, on an atom, so that state might gain up to some tenths of an eV by relaxing. With self-interaction taken out, the study in r²SCAN traps a hole 1.25 eV from the valence-band top, at a charge of 0. Methods can differ by half an eV or more on such a carrier, even on one structure.", "HSE06 often makes so wide a gap too narrow, by a few tenths of an eV or, in the widest, by over 2 eV, so levels may lie further from one edge or both than is given, and one just inside the true gap may be missed."]}, "run_times": {"this_property": ["Our DFT code, r²SCAN single point (20 atoms, 36 k-points): 16 s on 4 vCPUs (Intel Xeon).", "Our DFT code, HSE06 single point with band energies (20 atoms, 24 k-points, bands at 3 k-points): 71 s on 16 vCPUs (AMD EPYC).", "Our DFT code, r²SCAN single point with band energies (20 atoms, 72 k-points, bands at 4 k-points): 28 s on 4 vCPUs (Intel Xeon).", "Our DFT code, r²SCAN DFPT Γ-point phonons, permittivity and Born charges with their ground state (20 atoms, 36 k-points, further k-points of its own for the field's response): 61 s on 16 vCPUs (AMD EPYC).", "pydefect, finite-size charge corrections, 30 runs: 2 to 3 s each on 4 vCPUs (AMD EPYC), summing to 64 s.", "Its runs, timed or not, include those on the perfect crystal, and the semilocal search for the defect's structures."]}}